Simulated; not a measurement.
{"formula": "W2CrIr9", "space_group": "P4/mmm", "property": "magnetic ground state among collinear orders", "method": {"name": "r²SCAN", "program": "dft", "known_error": "On metals of V to Ni other than oxides and halides in our tests, it told rightly whether a magnet has a net moment or is an antiferromagnet in 82 of 96, made strong magnets' net moments 14% too large on average, and gave moments to 13 of 22 that have no magnetic order. Its competing phases and elements may have used any of our builds. Put on one zero, their energies agreed within 0.13 meV per atom in nine of ten, but about one magnetic run in fifty ended in another state."}, "notes": ["The moments are spins alone, and a site's is that within a sphere whose radius is about 0.4 of its atom's shortest bond.", "A label such as Ir1 counts that element's sites, in the structure's order.", "The values with spin–orbit coupling rest on a further run, with no atom moved and the spins started along c. All the others leave it out.", "The polarisation is averaged over about 0.1 eV.", "Moments that are too large can reverse the polarisation's sign, as they do in iron.", "r²SCAN puts the magnetic metals Cr, Fe and Co too low in energy beside many of their compounds, so one that has been made can seem unstable, most of all where that element is among its competing phases.", "In our tests r²SCAN made most magnetic metals' net moments too large, a few by over half. A weak moment can be several times too large, and even a large one may not be real."], "caution": "Some of these results are doubtful; see the notes after them.", "values": {"magnetic_order": "ferromagnetic", "kind_of_order_is_decided_in_this_method": true, "net_moment_μB_per_formula_unit": 2.65, "magnetisation_T": 0.18, "site_moments_μB": {"W": 0.14, "Cr": 2.87, "Ir1": -0.16, "Ir3": -0.03, "Ir4": -0.09}, "spin_polarisation_at_fermi_level_percent": 42, "with_spin_orbit": {"sizes_of_spin_moments_μB": {"Cr": 2.87, "Ir": {"from": 0.01, "to": 0.16}}, "net_spin_moment_μB_per_formula_unit": 2.71}, "without_it_on_the_same_k_points": {"sizes_of_spin_moments_μB": {"Cr": 2.88, "Ir": {"from": 0.01, "to": 0.16}}, "net_spin_moment_μB_per_formula_unit": 2.73}, "list_of_orders": [{"order": "parallel spins", "energy_meV_per_magnetic_atom": 0}, {"order": "spins opposed in none of the Cr–Cr pairs at 3.86 Å and all at 11.55 Å", "energy_meV_per_magnetic_atom": 7.7}, {"order": "spins opposed in all of the Cr–Cr pairs at 3.86 Å and all at 11.55 Å", "energy_meV_per_magnetic_atom": 75}, {"order": "spins opposed in all of the Cr–Cr pairs at 3.86 Å and none at 11.55 Å", "energy_meV_per_magnetic_atom": 82}]}, "structure": {"cell": {"a": 3.86, "c": 11.545}, "sites": [["W", "2g", 0, 0, 0.3273], ["Cr", "1a", 0, 0, 0], ["Ir", "1c", 0.5, 0.5, 0], ["Ir", "2e", 0, 0.5, 0.5], ["Ir", "2h", 0.5, 0.5, 0.3341], ["Ir", "4i", 0, 0.5, 0.1687]], "relaxed_in": "r²SCAN", "starting_structure": "a calculated one from the Alexandria database"}, "ground_state": {"method": "r²SCAN", "program": "dft", "energy_above_hull_meV_per_atom": 16}, "notes_on_the_results": {"notes": ["By their coarse meshes of k-points, the list's energies can be several meV off.", "This is the lowest state found from eight collinear starts. The list's distances and energies, per Cr, are from rougher runs with fewer k-points, on the structure relaxed from parallel spins. With the full k-points, and relaxed only where that promised a gain, the best other state lies 7.2 meV per Cr higher. The list leaves out further states, from +106 up."]}}